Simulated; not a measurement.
{"formula": "Li6NBr3", "space_group": "Ibca", "property": "point defect", "of": {"defect": "C on N's site", "site": ["N", "8a", 0, 0, 0]}, "method": {"name": "r²SCAN supercell at one k-point, searched from several starting structures in PBEsol, relaxed in VASP, given its energies by single points in our DFT code, corrected for its size, and set against HSE06's band edges", "program": "VASP 6.6.1 for the supercells' structures, with our DFT code for their energies, our DFT code for the band edges and the permittivity, and pydefect 0.10.1 for the correction", "known_error": "Twenty-four acceptors' levels were 0.26 eV from measured ones on average, and mostly too deep; formation energies were 0.5 eV off for Schottky and Frenkel pairs, nearly all in halides, and a like calculation of neutral oxygen vacancies was 0.8 eV off. All those tests but the oxygen vacancies' had VASP's energies for the supercells, and not our DFT code's. The cells weren't relaxed again in our DFT code, which would usually change the energies only slightly. A capture's relaxation and emission peak are more sensitive to that."}, "notes": ["Charges from +1 to −1 were calculated, in a supercell of 80 atoms whose images lie 11.4 Å apart. There, at one mean-value k-point, away from Γ, VASP relaxed twelve defect structures with PBEsol, and then, with r²SCAN, the best at each charge that the defect held. A relaxation stops, often at its first step in the second functional, once it is predicted to gain under 4 meV more in the first or 8 meV in the second, and that gain is counted. One that runs out of steps may have up to 50 meV left. The size correction (after Kumagai and Oba) uses a static permittivity of 8.0 to 8.2 by axis. Of two sites it is on the one that is lowest at a charge of −1, by 0.15 eV in PBEsol. Its other charges were started only there, and on another site its levels may differ.", "Br₂ and N₂ are taken as no richer than at 1000 K and 1 bar, and all else is at 0 K.", "Each charge's spin was chosen at a k-point that splits degenerate levels, and in PBEsol unless another came close there, so a higher one may be the true one. Only the nearest neighbours are listed, so longer bonds may be left out. HSE06 often makes so wide a gap too narrow, by a few tenths of an eV or, in the widest, by over 2 eV, so levels may lie further from one edge or both than is given, and one just inside the true gap may be missed. The edges' error also passes into the formation energies of charged states, and of those with a shallow or localised carrier.", "The remaining notes are on the crystal's structure and ground state.", "The gap in r²SCAN is typically 20 to 30% too narrow, by our tests."], "structure": {"cell": {"a": 11.409, "b": 11.508, "c": 22.569}, "sites": [["Li", "16f", 0.0649, 0.1058, 0.0578], ["Li", "16f", 0.1066, 0.1114, 0.4646], ["Li", "16f", 0.1123, 0.0667, 0.9465], ["Li", "16f", 0.1358, 0.142, 0.2191], ["Li", "16f", 0.1462, 0.1792, 0.8067], ["Li", "16f", 0.1839, 0.1442, 0.6934], ["N", "8a", 0, 0, 0], ["N", "8b", 0.25, 0.25, 0.25], ["Br", "8c", 0.4713, 0, 0.25], ["Br", "8d", 0.25, 0.2306, 0], ["Br", "8e", 0, 0.25, 0.1368], ["Br", "8e", 0, 0.25, 0.3857], ["Br", "16f", 0.231, 0.0102, 0.127]], "relaxed_in": "r²SCAN", "starting_structure": "a calculated one from the Materials Project"}, "values": {"host_band_gap_eV": 3.49, "stable_charges": [1, 0, -1], "transition_levels": [{"charges": "+1/0", "above_valence_band_eV": 1.23, "below_conduction_band_eV": 2.25}, {"charges": "0/-1", "above_valence_band_eV": 2.59, "below_conduction_band_eV": 0.89}], "formation_energy_with_fermi_level_at_valence_band_top_eV": {"+1": 1.03, "0": 2.27, "-1": 4.86}, "formation_energy_with_fermi_level_in_mid_gap_eV": 2.27, "growth_for_these_energies": {"favours_the_defect": "most", "chemical_potentials_from_elements_at_0_K_eV": {"C": -0.24, "N": -1.98}, "in_equilibrium_with": ["the phases into which the crystal would decompose, in its place", "elemental Li", "solid LiBr from the Materials Project", "solid Li₅NBr₂ from the Materials Project", "solid Li₄C₃ from OQMD"]}, "unpaired_electrons": {"+1": 2, "0": 1, "-1": 0}, "capture_of_a_carrier": {"charge_before": -1, "captures": "hole", "zero_phonon_line_eV": 2.59, "relaxation_energy_eV": 0.74, "mean_phonon_energy_meV": 45, "huang_rhys_factor": 16.2, "classical_barrier_to_nonradiative_capture_eV": 1.17, "emission_peak_if_radiative_eV": 1.86, "emission_width_at_300_K_eV": 0.51}}, "ground_state": {"method": "r²SCAN", "program": "our DFT code", "energy_above_hull_meV_per_atom": 8, "magnetic_order": "none"}, "notes_on_the_results": {"notes": ["Aligned by the mean electrostatic potential, HSE06's valence-band top lies 0.59 eV below r²SCAN's, and its conduction-band bottom 0.03 eV above r²SCAN's, whose gap is 2.86 eV with the supercell's settings. Unless it is said below, a deep level stays put while those edges move, so its depth changes by that edge's shift.", "The formation energies and levels are from single points in our DFT code with r²SCAN, at the same k-point, on the structures that VASP relaxed: the perfect cell's and the defect's at charges of +1, 0 and −1. The elements' energies are our DFT code's too, as the chemical potentials are. The structures, the spins, the orbitals that decide which states count and the relaxation that follows a capture are VASP's. So are r²SCAN's own gap and band edges above, and the energy by which the perfect crystal traps a carrier, which therefore compares only roughly with the energies here.", "At a charge of −1, it has 6 Li at 2.00 Å, where N had 6 Li at 1.93 Å. At a charge of 0, with one unpaired electron and 76% of the atoms' spin on one C, it has 6 Li at 2.06 to 2.10 Å, where N had 6 Li at 1.93 Å. At a charge of +1, with two unpaired electrons and 78% of the atoms' spin on one C, it has 6 Li at 2.15 to 2.26 Å, where N had 6 Li at 1.93 Å.", "These energies put the crystal 8 meV per atom above its competing phases of other formulas, which is within the functional's error, so it is taken as level with them, which narrows the chemical potentials' range or fixes them.", "At a charge of −1 the defect can capture a hole from the valence-band top, which frees 2.59 eV. The atoms then move, by 3.2 amu^½ Å in mass-weighted distance, and give 0.74 eV to phonons, so the emission peaks at 1.86 eV. Of that relaxation, 0.32 eV is the correction for the cell's size, mostly for the ions' polarisation beyond it. The motion and its forces are only those within the cell. By the forces that set off that motion, the phonons' mean energy is 45 meV, and so the Huang–Rhys factor is 16. That makes the band 0.43 eV wide at half its height in the cold, and 0.51 eV at 300 K. The two states' parabolas cross 1.2 eV up, which is the classical barrier to capture without light. Any error in HSE06's gap passes into these energies. Stiff modes rule the phonons' mean energy, so the Huang–Rhys factor is a lower bound. The hole is taken from its band's edge, though by this method it first traps itself in this crystal, by 0.74 eV, which would lower the zero-phonon line by as much. In our tests in GaN, this method's emission peaks were 0.15 to 0.9 eV too low."]}, "run_times": {"this_property": ["Our DFT code, r²SCAN single point (80 atoms, 9 k-points): 12 s on 16 vCPUs (AMD EPYC).", "Our DFT code, HSE06 single point (80 atoms, 4 k-points): 5.3 min on 32 vCPUs (AMD EPYC).", "Our DFT code, r²SCAN single point with band energies (80 atoms, 16 k-points, bands at 4 k-points): 20 s on 16 vCPUs (AMD EPYC).", "Our DFT code, r²SCAN DFPT Γ-point phonons, permittivity and Born charges with their ground state (80 atoms, 16 k-points, further k-points of its own for the field's response): 9.6 min on 16 vCPUs (AMD EPYC).", "pydefect, finite-size charge corrections, 12 runs: 2 to 4 s each on 4 vCPUs, summing to 33 s.", "Our DFT code, r²SCAN single point, 4 runs (80 atoms, 1 k-point): from 52 s to 1.7 min (spin-polarised) on 4 vCPUs (Intel Xeon), summing to 5.0 min.", "Its runs, timed or not, include those on the perfect crystal, and any on an element, but not those behind its hull of competing phases."]}}